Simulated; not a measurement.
{"formula": "ScGeSbO6", "space_group": "P4_2nm", "property": "point defect", "of": {"defect": "As on Ge's site"}, "method": {"name": "r²SCAN supercell at one k-point, searched from several starting structures in PBEsol, corrected for its size, and set against HSE06's band edges", "program": "VASP 6.6.1, with our DFT code for the band edges and the permittivity, and pydefect 0.10.1 for the correction"}, "notes": ["Charges from +1 to −1 were calculated, in a supercell of 90 atoms whose images lie 10.3 Å apart. There, at one mean-value k-point, away from Γ, VASP relaxed eleven defect structures with PBEsol, and then, with r²SCAN, the best at each charge that the defect held. A relaxation stops, often at its first step in the second functional, once it is predicted to gain under 4 meV more in the first or 8 meV in the second, and that gain is counted. One that runs out of steps may have up to 50 meV left. The size correction (after Kumagai and Oba) uses a static permittivity of 12.4 to 14.9 by axis.", "The remaining notes are on the crystal's structure and ground state.", "The gap in r²SCAN is typically 20 to 30% too narrow, by our tests."], "caution": "Some of these results are doubtful; see the notes after them.", "structure": {"cell": {"a": 4.631, "c": 9.16}, "sites": [["Sc", "2a", 0, 0, 0], ["Ge", "2a", 0, 0, 0.332], ["Sb", "2a", 0, 0, 0.6668], ["O", "4c", 0.184, 0.184, 0.4934], ["O", "4c", 0.1955, 0.1955, 0.1784], ["O", "4c", 0.2069, 0.2069, 0.8257]], "relaxed_in": "r²SCAN", "starting_structure": "a calculated one from the Alexandria database"}, "values": {"host_band_gap_eV": 3.79, "stable_charges": null, "transition_levels": [{"charges": "+1/0", "above_valence_band_eV": null, "below_conduction_band_eV": null}, {"charges": "0/-1", "above_valence_band_eV": null, "below_conduction_band_eV": null}], "formation_energy_with_fermi_level_at_valence_band_top_eV": {"+1": -1.8, "0": null, "-1": 4.44}, "formation_energy_with_fermi_level_in_mid_gap_eV": 0.09, "growth_for_these_energies": {"favours_the_defect": "most", "chemical_potentials_from_elements_at_0_K_eV": {"As": -0.69, "Ge": -2.15}, "in_equilibrium_with": ["the phases into which the crystal would decompose, in its place", "solid GeO₂ from the Materials Project", "solid ScSbO₄ from OQMD", "solid SbO₂ from the Materials Project", "solid ScAsO₄ from the Materials Project"]}, "unpaired_electrons": {"+1": 0, "0": 1, "-1": 0}}, "ground_state": {"method": "r²SCAN", "program": "our DFT code", "energy_above_hull_meV_per_atom": 48, "magnetic_order": "none"}, "notes_on_the_results": {"notes": ["Aligned by the mean electrostatic potential, HSE06's valence-band top lies 0.85 eV below r²SCAN's, and its conduction-band bottom 0.33 eV above r²SCAN's, whose gap is 2.61 eV with the supercell's settings. These values leave out spin–orbit coupling, which hardly changes the ground state's gap. Unless it is said below, a deep level stays put while those edges move, so its depth changes by that edge's shift.", "The charges' crossing (+1/−1) lies 3.12 eV above the valence-band top.", "At a charge of +1, it has 6 O at 1.86 Å, where Ge had 6 O at 1.91 Å. At a charge of −1, it has 6 O at 2.05 to 2.13 Å, where Ge had 6 O at 1.91 Å. At a charge of 0 the defect has the localised electron. 28% of its orbital is on one As, with 49% in all on six O nearby. The As's 6 bonds to O, of 1.86 Å, lengthen by between 0.09 and 0.13 Å.", "These energies put the crystal 36 meV per atom above its competing phases of other formulas, so it is taken as level with them, which narrows the chemical potentials' range or fixes them.", "The following capture's numbers are only for information, and aren't settled, since the energy of one of its two charges isn't. At a charge of 0 the defect can capture a hole from the valence-band top, which frees 2.94 eV. The atoms then move, by 1.4 amu^½ Å in mass-weighted distance, and give 1.19 eV to phonons, so the emission peaks at 1.75 eV. Of that relaxation, 0.32 eV is the correction for the cell's size, mostly for the ions' polarisation beyond it. The motion and its forces are only those within the cell. By the forces that set off that motion, the phonons' mean energy is 77 meV, and so the Huang–Rhys factor is 16. That makes the band 0.71 eV wide at half its height in the cold, and 0.75 eV at 300 K. The two states' parabolas cross 0.64 eV up, which is the classical barrier to capture without light. Any error in HSE06's gap passes into these energies.", "At a charge of 0 the electron is loosely trapped. In our tests such ones came out up to 1.1 eV deeper than in HSE06, so that charge's energy and levels aren't settled.", "These numbers aren't settled, and are only for information. The charges that came out stable are +1, 0 and −1. With the Fermi level at the valence-band top, the formation energy came out at 1.14 eV at a charge of 0. A localised carrier's energy is from an orbital of the distorted cell without it, and moves with its band edge from r²SCAN to HSE06. Counted from the valence-band top, the runs put the level (+1/0) at 2.94 eV and the level (0/−1) at 3.30 eV.", "O₂ is taken as no richer than at 1000 K and 1 bar, and all else is at 0 K. With the Fermi level less than 1.80 eV above the valence-band top its energy is below zero, so it would form until it had pushed the Fermi level back.", "Only the nearest neighbours are listed, so longer bonds may be left out. HSE06 often makes so wide a gap too narrow, by a few tenths of an eV or, in the widest, by over 2 eV, so levels may lie further from one edge or both than is given, and one just inside the true gap may be missed. The edges' error also passes into the formation energies of charged states, and of those with a shallow or localised carrier.", "The remaining notes are on the crystal's structure and ground state.", "The crystal lies 48 meV per atom above another structure of this formula, one from our own calculations in space group P321."], "on_the_method": {"known_error": "Twenty donors' levels were 0.15 eV from measured ones on average, but the seven deeper than 0.1 eV were 0.4 off and the worst 1.4; formation energies were 0.5 eV off for Schottky and Frenkel pairs, nearly all in halides, and a like calculation of neutral oxygen vacancies was 0.8 eV off."}}, "run_times": {"this_property": ["Our DFT code, r²SCAN single point (18 atoms, 75 k-points): 6 s on 4 vCPUs (AMD EPYC).", "Our DFT code, HSE06 single point (18 atoms, 75 k-points): 30 s on 16 vCPUs (AMD EPYC).", "Our DFT code, r²SCAN single point with band energies (18 atoms, 128 k-points, bands at 4 k-points): 9 s on 4 vCPUs (AMD EPYC).", "Our DFT code, r²SCAN DFPT Γ-point phonons, permittivity and Born charges with their ground state (18 atoms, 64 k-points, further k-points of its own for the field's response): 41 s on 16 vCPUs (AMD EPYC).", "pydefect, finite-size charge corrections, 16 runs: 2 to 5 s each on 4 vCPUs, summing to 36 s.", "Its runs, timed or not, include those on the perfect crystal, and any on an element, but not those behind its hull of competing phases."]}}